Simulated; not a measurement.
{"formula": "Li2CO3", "space_group": "C2/c", "property": "relaxed structure and ground state", "method": {"name": "r²SCAN0", "program": "dft", "in_general": "The crystal is relaxed with density functional theory in a plane-wave PAW code, using r²SCAN0, a hybrid of r²SCAN with a quarter of exact exchange, with spin. DFT starts from a learned potential's guess (PET-MAD or PET-OMat) where that lies near the starting structure, and from the starting structure too where the guess goes far. A few collinear magnetic orders are tried wherever a moment survives, and the relaxation keeps the starting symmetry unless such an order lowers it. All this is at 0 K, for perfectly ordered crystals, without zero-point energy, spin–orbit coupling, a Hubbard U or long-range dispersion forces. Here r²SCAN relaxes each crystal first and searches its magnetic orders. r²SCAN0 then relaxes it again on a coarser k-mesh, and its energy is corrected to the usual mesh by the change that r²SCAN shows between the two. In HSE06, where we tested it, that leaves an error of about 2 meV per atom in an insulator, and up to 20 in a metal. Where both functionals give a crystal no moments and a gap of over 0.15 eV, and r²SCAN shows that the coarser mesh displaces its structure, that is corrected in the same way."}, "structure": {"cell": {"a": 8.259, "b": 4.938, "c": 6.104, "beta": 114.17}, "sites": [["Li", "8f", 0.1971, 0.0527, 0.3368], ["C", "4e", 0, 0.5663, 0.25], ["O", "4e", 0, 0.8218, 0.25], ["O", "8f", 0.1465, 0.436, 0.3134]], "relaxed_in": "r²SCAN0", "starting_structure": "a measured one from the Crystallography Open Database", "before_relaxation": {"space_group": "C2/c", "cell": {"a": 8.353, "b": 4.974, "c": 6.189, "beta": 114.68}, "sites": [["Li", "8f", 0.1955, 0.0557, 0.3312], ["C", "4e", 0, 0.5676, 0.25], ["O", "4e", 0, 0.8231, 0.25], ["O", "8f", 0.1468, 0.4366, 0.3136]]}}, "values": {"volume_Å3_per_atom": 9.46, "density_g_per_cm3": 2.16, "formation_energy_eV_per_atom": -2.058, "band_gap_eV": 8.53, "least_direct_gap_eV": 8.67, "magnetic_order": "none"}, "measured": ["Measured at an unlisted temperature: a = 8.353 Å, b = 4.974 Å, c = 6.189 Å and β = 114.68° (Idemoto et al., Journal of Physics and Chemistry of Solids, 1998; COD 9009642). The relaxed volume is 2.8% smaller. In the measured cell, the relaxed fractional coordinates put every atom within 0.04 Å of its measured place."], "notes_on_the_results": {"notes": ["Relaxed Li₂CO₃: space group C2/c, 12 atoms in the primitive cell, 9.46 Å³ per atom, 2.16 g/cm³", "Neighbours: Li has 4 O at 1.88 to 1.99 Å [LiO₄ tetrahedron, angles 94 to 116°]. C has 3 O (1 at 1.26 and 2 at 1.28 Å). O1 has 1 C at 1.26 Å and 2 Li at 1.88 Å. O2 has 1 C at 1.28 Å and 3 Li (1 at 1.93, 1 at 1.95 and 1 at 1.99 Å). The shortest Li–Li distance is 2.67 Å.", "Formation energy: −2.058 eV per atom, from bcc Li (space group Im-3m), graphite (space group P6_3/mmc) and O₂ molecules.", "Magnetism: no moments.", "r²SCAN had relaxed the crystal to 9.63 Å³ per atom.", "Band gap (r²SCAN0): 8.53 eV, indirect, from a point near k = (0, 0.68, 0) to a point near k = (0.19, 0, −0.06). The least direct gap is 8.67 eV, at a point near k = (0.3, 0, −0.13). On this structure r²SCAN's gap is 5.93 eV, and its least direct gap is 6.06 eV. Here k is in the reciprocal axes of the conventional cell."]}, "run_times": {"this_calculation": ["r²SCAN single point, 4 runs (12 atoms): from 2 s (30 k-points) to 10 s (72 k-points, spin-polarised) on 4 vCPUs (AMD EPYC), summing to 24 s.", "r²SCAN relaxation (12 atoms, 72 k-points, 8 steps): 16 s on 4 vCPUs (AMD EPYC).", "r²SCAN0 relaxation (12 atoms, 30 k-points, 5 steps): 41 s on 16 vCPUs (AMD EPYC).", "r²SCAN single point with band energies (12 atoms, 72 k-points, bands at 169 k-points): 5 s on 16 vCPUs (Intel Xeon).", "r²SCAN single point with band energies, 2 runs (12 atoms, 72 k-points): 3 s (bands at 20 k-points) and 3 s (bands at 15 k-points) on 4 vCPUs (AMD EPYC).", "r²SCAN0 single point with band energies (12 atoms, 48 k-points, bands at 3 k-points): 27 s on 16 vCPUs (Intel Xeon).", "Together these used 23 vCPU-minutes."]}}